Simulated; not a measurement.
{"formula": "Rb5CuO2Te", "space_group": "P4/mmm", "property": "effective masses", "method": {"name": "r²SCAN+rVV10 without spin–orbit coupling or phonons, as the bare bands' conductivity masses, averaged over each edge's carriers at 300 K", "program": "The DFT code and BoltzTraP2 26.3.1"}, "notes": ["A carrier's mass is the harmonic mean over directions.", "The distance to the next band is the least at one k-point, among the states within 0.1 eV of the edge.", "Spin–orbit coupling on its heavy atoms can change the masses markedly.", "The remaining notes are on the crystal's structure and ground state.", "r²SCAN+rVV10 puts Cu's and Ag's filled d levels too high, so such a compound's gap is typically 0.6 to 1.1 eV too narrow, and can close."], "caution": "Some of these results are doubtful; see the notes after them.", "values": {"electron_mass_mₑ": 0.86, "electron_masses_by_direction_mₑ": {"in the ab plane": 1.4, "along c": 0.49}, "electron_density_of_states_mass_mₑ": 0.93, "effective_density_of_conduction_states_at_300_K_per_cm3": 2.2e+19, "conduction_bottom_at": "Γ", "distance_to_the_next_conduction_band_eV": 1.33, "hole_mass_mₑ": 3.9, "hole_masses_by_direction_mₑ": {"in the ab plane": 2.8, "along c": 26}, "hole_density_of_states_mass_mₑ": 9.2, "effective_density_of_valence_states_at_300_K_per_cm3": 7.1e+20, "valence_top_at": "Z", "distance_to_the_next_valence_band_eV": 0.0}, "structure": {"cell": {"a": 5.614, "c": 9.153}, "sites": [["Rb", "1a", 0, 0, 0], ["Rb", "4i", 0, 0.5, 0.2701], ["Cu", "1b", 0, 0, 0.5], ["O", "2g", 0, 0, 0.3052], ["Te", "1c", 0.5, 0.5, 0]], "relaxed_in": "r²SCAN+rVV10", "starting_structure": "a calculated one from the Alexandria database"}, "ground_state": {"method": "r²SCAN+rVV10", "program": "dft", "energy_above_hull_meV_per_atom": 0, "magnetic_order": "none"}, "notes_on_the_results": {"notes": ["Two bands meet at the valence top, to within 5 meV.", "The gap of these bands, 1.01 eV, is well under HSE06's with spin–orbit coupling, 2.16, so their edges may be other states than the real ones, or have other shapes."], "on_the_method": {"known_error": "We have no test on bands as narrow as its holes', whose masses depend strongly on the functional, and whose real carriers often hop as small polarons."}}, "run_times": {"this_property": ["r²SCAN+rVV10 single point with band energies, 3 runs (9 atoms, 36 k-points): from 6 s (bands at 1 k-point) to 10 s (bands at 30 k-points) on 4 vCPUs (AMD EPYC), summing to 25 s.", "r²SCAN+rVV10 single point with band energies, 4 runs (9 atoms, 36 k-points): from 8 s to 17 s (both of those: bands at 320 k-points) on 16 vCPUs, summing to 43 s.", "BoltzTraP2, band interpolation and Boltzmann transport (9 atoms, 3 bands, 398 irreducible k-points): 9 s on 4 vCPUs (Intel Xeon).", "Together these used 14 vCPU-minutes."]}}